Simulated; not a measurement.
{"step": "(CH3)2NNH2* → CH3N(CH3)NH* + H*", "face": "Pt(111)", "about": "Part of a network of reactions for the thermal atomic layer deposition of Pt on itself. The slab was cut from the crystal at rev-vdW-DF2's lattice (a = 3.954 Å), and is 6.8 Å thick, with its lowest 50% of atoms held. In rev-vdW-DF2's tests of this slab with Cl, CO and an adatom, a finer k-mesh than the energies' moved an energy of adsorption by up to 0.02 eV (1.5%), a wider cell (where the site was the same) by 0.03 eV (1.7%), and more held layers by 0.04 eV (2.7%), where the percentages are of those energies' mean size.", "method": "Plane-wave PAW DFT in our DFT code. rev-vdW-DF2 made the structures and vibrations, from starts that learned potentials proposed, and r²SCAN+rVV10, optB88-vdW and RPBE are single points on those structures. optB88-vdW is close kin to rev-vdW-DF2, so their agreement shows little, and RPBE has no dispersion, so it binds large fragments too weakly. A star marks what is adsorbed. Each fragment is alone in its cell on a clean face, where a film that grows is crowded and rough. Energies are electronic, with no zero-point energy unless they say so. The slab is Pt76, with its lowest 38 atoms held, in a cell of 1.29 nm² by 25 Å, with a dipole correction. Its k-mesh is 2×2 shifted for structures and 3×3 shifted for energies, which are extrapolated from a Gaussian smearing of 0.2 eV. Each energy had a search for lower electronic states. rev-vdW-DF2's also tested for a magnet, and the other methods have spin only where it found one. Wavenumbers are with the slab held still, so by the reduced mass the stretch of a bond to one of its atoms is too low, by up to about half where that atom is much the lighter. Reactants and products are each at their lowest found, and apart, from runs that aren't among those timed here. Free molecules and solids were relaxed in rev-vdW-DF2 too, in cells and meshes of their own, and each method has one cutoff for them and the slab. Atoms count as bonded within 1.22 times the sum of their covalent radii plus 0.1 Å, and hollows of different stacking aren't told apart.", "search": "The learned potential PET-MAD began 18 scans and 40 guesses with the bonds half made, and refined the lowest, which it also tried at 24 other places. Another learned potential climbed from 32 copies of the lowest tops. DFT tried 2 of the lowest paths, and a lower one may exist. Moves between sites and conformers are taken to be faster than the step. One calculator jumped between all these structures, which is the likely cause of any warning on its trajectory's energy.", "known_errors": ["Against 15 barriers of small molecules on Ru, Rh, Ir and NiAl, derived from measurements (three are those of functionals that match molecular beams, one of them RPBE), the mean absolute error was 0.41 eV (46% of the mean size) in rev-vdW-DF2, 0.50 (55%) in r²SCAN+rVV10, 0.35 (39%) in optB88-vdW and 0.16 (18%) in RPBE. On average rev-vdW-DF2 put the 7 from the gas 0.56 eV (77%) too low, the 5 splittings on the surface 0.29 eV (31%) too low and the 3 recombinations 0.28 eV (22%) too high. In rev-vdW-DF2, 29 differences between them of over 0.2 eV (0.87 on average) were 58% off, and 86% had the right sign. So rev-vdW-DF2 missed our pass mark (0.2 eV and 25%, with differences under 50% off and 85% right in sign). RPBE met it. Trends between faces are barely tested. No measured case had a halogen, a precursor or a large ligand, or was on Mo or a silicide.", "A random 162 steps were searched again on PET-MAD alone, about three times as hard and from another seed. In rev-vdW-DF2 its top was over 0.1 eV lower (about 14% of a typical barrier) in 24, and that much higher in 11. Only 10 of the lower ones were converged saddles that lead to the products, and those were at most 0.5 eV lower.", "As a test of the program alone, VASP made r²SCAN+rVV10 single points on the same structures for 1099 steps of smaller fragments without spin. Its barriers differed from our DFT code's by a mean 0.004 eV (0.6% of their mean size), and by at most 0.03."], "outcome": "The top is a saddle that was converged on DFT's forces, with a negative curvature along its mode. DFT relaxations from its two sides gave the structures before and after it. Those could stop at 0.05 eV/Å, so either may be a shelf and no true minimum.", "top_above_the_reactants_eV": {"rev-vdW-DF2": 0.88, "r²SCAN+rVV10": 0.82, "optB88-vdW": 0.92, "RPBE": 1.17, "range": "0.35 eV, 37% of their mean size (0.10 eV without RPBE)"}, "top_above_the_free_molecule_eV": {"rev-vdW-DF2": -0.86, "r²SCAN+rVV10": -1.17, "optB88-vdW": -0.84, "RPBE": 0.56, "range": "1.73 eV, 202% of their mean size (0.33 eV without RPBE)", "signs": "differ, but only by RPBE's"}, "reaction_energy_eV": {"rev-vdW-DF2": -0.01, "r²SCAN+rVV10": -0.28, "optB88-vdW": 0.12, "RPBE": 0.44, "range": "0.72 eV, 339% of their mean size (0.40 eV without RPBE)", "signs": "differ"}, "rates": {"about": "By transition-state theory, at kT/h over the highest in free energy of the top and the two sides, with no tunnelling, diffusion or count of equivalent paths. Where two fragments meet, a constant is per site, and is to be multiplied by both coverages. The adsorbate's atoms vibrate harmonically on a rigid slab, with imaginary modes and those under 50 cm⁻¹ raised to that, which understates the entropy of what is loosely bound.", "°C": [200, 300, 400], "forward": {"rev-vdW-DF2_zero_point_change_to_the_top_eV": -0.16, "rev-vdW-DF2_prefactor_over_the_top_at_300_°C_per_s": "6.1e+11", "log10_rate_constant_per_s": {"rev-vdW-DF2": [4.0, 5.4, 6.4], "r²SCAN+rVV10": [4.7, 6.0, 6.9], "optB88-vdW": [3.6, 5.1, 6.1], "RPBE": [0.9, 2.9, 4.2], "range": [3.8, 3.1, 2.7], "range_without_RPBE": [1.1, 0.9, 0.8]}}, "backward": {"rev-vdW-DF2_zero_point_change_to_the_top_eV": -0.01, "rev-vdW-DF2_prefactor_over_the_top_at_300_°C_per_s": "1.1e+13", "log10_rate_constant_per_s": {"rev-vdW-DF2": [3.5, 5.2, 6.4], "r²SCAN+rVV10": [1.3, 3.4, 4.9], "optB88-vdW": [4.5, 6.0, 7.1], "RPBE": [5.2, 6.6, 7.6], "range": [3.9, 3.2, 2.7], "range_without_RPBE": [3.2, 2.6, 2.2]}}, "from_the_gas": {"about": "Of an ideal gas that is trapped at every collision, and then either leaves or takes this step, on 15 sites a nm².", "collisions_per_site_and_s_at_10_Pa": [10000.0, 9500.0, 8700.0], "log10_chance_per_collision": {"rev-vdW-DF2": [0.0, 0.0, 0.0], "r²SCAN+rVV10": [0.0, 0.0, 0.0], "optB88-vdW": [0.0, 0.0, 0.0], "RPBE": [-10.7, -9.7, -9.0], "range": [10.7, 9.7, 9.0], "range_without_RPBE": [0.0, 0.0, 0.0]}}}, "in_rev-vdW-DF2": {"apart": {"(CH3)2NNH2*": "N to 1 Pt", "CH3N(CH3)NH*": "N to 1 Pt; N to 2 Pt", "H*": "H to 3 Pt"}, "along_the_path": {"before": {"eV_against_the_top_on_the_structures_mesh": -0.79, "parting_N10–H12_Å": 1.03, "bonded": "N to 1 Pt (×2)"}, "top": {"eV_against_the_top_on_the_structures_mesh": 0.0, "parting_N10–H12_Å": 1.64, "bonded": "N to 1 Pt (×2); H to 1 Pt"}, "after": {"eV_against_the_top_on_the_structures_mesh": -0.32, "parting_N10–H12_Å": 3.24, "bonded": "N to 1 Pt (×2); H to 1 Pt"}}, "at_the_top": {"bonds_to_the_slab_Å": {"N5–Pt(s)": [2.18], "N10–Pt(s)": [2.08], "H12–Pt(s)": [1.63]}, "own_bonds_Å": {"C1–N5": 1.49, "N5–C6": 1.49, "N5–N10": 1.46}, "bader_charge_e": 0.17, "bader_charges_e": {"C1": 0.28, "N5": -0.59, "C6": 0.27, "N10": -0.58}, "work_function_eV": {"clean": 5.95, "with_it": 4.75}, "d_band_centre_of_the_bonded_atoms_when_clean_eV": -2.18, "largest_move_of_a_slab_atom_Å": 0.17, "wavenumbers_cm-1": "560i 101 125 188 233 261 271 307 395 450 489 573 685 748 776 902 959 1069 1117 1144 1180 1290 1370 1395 1401 1409 1427 1435 1537 2881 2925 2953 3021 3032 3053 3267", "structure_Å": "C1 0.00 0.00 3.00; H2 -0.32 -0.93 2.52; H3 -0.85 0.70 3.04; H4 0.39 -0.20 4.01; N5 1.07 0.63 2.18; C6 1.51 1.87 2.86; H7 1.83 1.63 3.89; H8 0.68 2.59 2.88; H9 2.35 2.32 2.30; N10 2.19 -0.30 2.03; H11 2.88 -0.12 2.77; H12 1.40 -1.63 1.49; Pt(s) 0.44 0.94 0.11; Pt(s) 3.04 -0.20 0.13; Pt(s) 0.76 -1.99 0.03"}}, "notes": ["No barrier was sought between the gas and its adsorbed state."], "run_times": ["a search for a fragment's poses with the learned potential PET-MAD (88 atoms): 384 s on 16 vCPUs (Intel Xeon).", "a search for a step's saddles with the learned potential PET-MAD (88 atoms): 1,681 s on 16 vCPUs (AMD EPYC).", "rev-vdW-DF2 search for a saddle and its ends in our DFT code, with the learned potential PET-MAD choosing the steps (88 atoms): 1,153 s on 16 vCPUs (AMD EPYC).", "rev-vdW-DF2 relaxation of a slab in our DFT code (76 atoms): 85 s on 16 vCPUs (Intel Xeon).", "rev-vdW-DF2 single point on a slab in our DFT code, with a search for lower electronic states, 3 runs (76 to 88 atoms): 26 to 482 s each on 16 vCPUs (AMD EPYC).", "r²SCAN+rVV10 single point on a slab in our DFT code, with a search for lower electronic states, 2 runs (76 to 88 atoms): 201 to 354 s each on 16 vCPUs (AMD EPYC).", "optB88-vdW single point on a slab in our DFT code, with a search for lower electronic states, 2 runs (76 to 88 atoms): 106 to 121 s each on 16 vCPUs (AMD EPYC, Intel Xeon).", "RPBE single point on a slab in our DFT code, with a search for lower electronic states, 2 runs (76 to 88 atoms): 64 to 88 s each on 16 vCPUs (AMD EPYC, Intel Xeon).", "searches for saddles and their ends with a learned potential, and not DFT (88 atoms): 31 s on one shared H100.", "rev-vdW-DF2 force constants of an adsorbate by finite differences in our DFT code, 2 runs (88 atoms): 840 to 888 s each on 16 vCPUs (AMD EPYC)."]}